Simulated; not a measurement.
{"material": "amorphous Hf₀.₉Mg₀.₁O₁.₉ on InSb", "family": "amorphous insulators on silicon, germanium and other cubic channels", "design": {"channel": "InSb", "host": "Hf", "guest": "Mg", "share": 0.1, "nitrogen": 0}, "what": "one periodic stack of amorphous Hf₀.₉Mg₀.₁O₁.₉ and InSb(001), with two interfaces", "formula": "Hf55In48Mg6O128Sb40", "method": "A stack is periodic, with two abrupt interfaces on InSb(001), and has no native oxide, interlayer, hydrogen or fixed charge. Both of the channel's faces end in In. The insulator has just enough extra anions to take the electrons of the faces' cut bonds. The insulator was melted and quenched between the faces by the learned potential PET-MAD, with every mass set to 25 u, under restraints that keep the channel whole, its back bonds free of anions, the anions apart and the film unpolarised. Then r²SCAN relaxed it for up to about eight steps at one k-point, with the channel's inner planes held, and lined up the two sides by the potentials at their atoms. The insulator's edges are medians over 6 cells of the glass alone, which PET-MAD quenched and r²SCAN relaxed. They are from PBE0 with 1/ε∞ of exact exchange, in one snapshot of PET-MAD's zero-point and 300 K vibrations. The channel's edges are HSE06's at r²SCAN's lattice, with the valence edge raised as spin–orbit coupling raises r²SCAN's. The code is our DFT code, but for the channel's lattice and spin–orbit shift and the glass's ε∞, which are VASP's.", "check_against_measurements": {"summary": "This method failed its check, against internal photoemission from one group on 12 channels and photoemission from seven groups on silicon. Between channels, a change in the insulator's conduction edge over the channel's valence edge was 0.68 eV off (root mean square), where 0.5 was allowed and predicting no change gives 0.70. A change of insulator was 0.69 eV off for electrons, against 0.64, and 0.87 for holes, against 0.92. Without silica, both were about twice as far off as predicting no change. Against internal photoemission, the conduction edges of insulators other than silica lay 0.5 eV too low on silicon, on average, and 0.5 eV too high on germanium. Barriers for holes were 0.7 eV too high on average, and Al₂O₃'s and HfO₂'s on silicon 0.9 to 2.3 eV too high. Nine of the alloy channels weren't compared, SiGe among them. The channel's gap, which the barrier for electrons subtracts, is unchecked, as are the density, the permittivity and the bonds.", "properties": {}}, "caveats": ["The potential feels no long-range field, and it sets where the ions near the interface end up, and so the interface's dipole. Melting eight pairs again in r²SCAN moved their mean barriers by up to 0.7 eV, and the standard errors leave that out.", "A stack has a gap if r²SCAN gives it over 0.3 eV at its one k-point. The others are averaged in, and the mean is unsound if they are the majority.", "By our own rule, a cell is partly crystallised if its cations' strongest Bragg peak is over half a perfect crystal's. Glassy ones have 0.15 to 0.4 of it, and some lie between.", "The hybrid's gaps of these glasses can miss those of real films by about 2 eV either way. Silica's is 9.9 eV against a measured 8.9 (Afanas'ev and Stesmans, 2000)."], "caution": "Some of these results are doubtful; see the notes after them.", "this_stack": {"electron_barrier_ev": 2.735, "hole_barrier_ev": 3.241, "r2scan_gap_at_one_k_point_ev": 0.959}, "mean_of_all_stacks": {"electron_barrier_ev": 3.04, "hole_barrier_ev": 2.935, "percent_with_a_gap": 100.0}, "partly_crystallised": false, "strongest_bragg_peak_of_the_cations": 0.259, "mean_atom_of_the_channel_faces": {"bonds_to_insulator_anions": 2.438, "bonds_to_insulator_cations": 0.062, "bonds_along_the_face": 0.0, "share_with_under_four_bonds": 0.0}, "largest_force_left_ev_angstrom": 0.727, "quench_ps": 13.8, "structure_from_learned_potential": {"lattice_angstrom": [[13.113, 0.0, 0.0], [0.0, 13.113, 0.0], [0.0, 0.0, 32.58]], "sites_fractional": [["In", 0.9982, 0.0275, 0.5085], ["In", 0.2246, 0.2398, 0.4971], ["In", 0.9613, 0.4965, 0.5033], ["In", 0.2047, 0.6896, 0.5062], ["In", 0.4599, 0.0058, 0.5316], ["In", 0.7725, 0.2781, 0.4922], ["In", 0.5282, 0.5109, 0.503], ["In", 0.7224, 0.7344, 0.4817], ["Sb", 0.1117, 0.3815, 0.4518], ["Sb", 0.3695, 0.106, 0.4609], ["Sb", 0.1188, 0.8688, 0.4633], ["Sb", 0.3739, 0.6199, 0.4573], ["Sb", 0.6183, 0.373, 0.4488], ["Sb", 0.8692, 0.1181, 0.4485], ["Sb", 0.5991, 0.8921, 0.4567], ["Sb", 0.873, 0.6206, 0.4435], ["In", 0.9997, 0.2484, 0.4023], ["In", 0.2439, 0.9883, 0.4057], ["In", 0.0054, 0.7558, 0.4024], ["In", 0.2484, 0.4959, 0.4039], ["In", 0.4898, 0.2366, 0.4041], ["In", 0.7377, 0.9868, 0.4025], ["In", 0.4984, 0.7528, 0.4042], ["In", 0.7443, 0.4946, 0.3989], ["Sb", 0.125, 0.125, 0.3522], ["Sb", 0.375, 0.375, 0.3522], ["Sb", 0.125, 0.625, 0.3522], ["Sb", 0.375, 0.875, 0.3522], ["Sb", 0.625, 0.125, 0.3522], ["Sb", 0.875, 0.375, 0.3522], ["Sb", 0.625, 0.625, 0.3522], ["Sb", 0.875, 0.875, 0.3522], ["In", 0.0, 0.0, 0.3019], ["In", 0.25, 0.25, 0.3019], ["In", 0.0, 0.5, 0.3019], ["In", 0.25, 0.75, 0.3019], ["In", 0.5, 0.0, 0.3019], ["In", 0.75, 0.25, 0.3019], ["In", 0.5, 0.5, 0.3019], ["In", 0.75, 0.75, 0.3019], ["Sb", 0.125, 0.375, 0.2516], ["Sb", 0.375, 0.125, 0.2516], ["Sb", 0.125, 0.875, 0.2516], ["Sb", 0.375, 0.625, 0.2516], ["Sb", 0.625, 0.375, 0.2516], ["Sb", 0.875, 0.125, 0.2516], ["Sb", 0.625, 0.875, 0.2516], ["Sb", 0.875, 0.625, 0.2516], ["In", 0.0, 0.25, 0.2012], ["In", 0.25, 0.0, 0.2012], ["In", 0.0, 0.75, 0.2012], ["In", 0.25, 0.5, 0.2012], ["In", 0.5, 0.25, 0.2012], ["In", 0.75, 0.0, 0.2012], ["In", 0.5, 0.75, 0.2012], ["In", 0.75, 0.5, 0.2012], ["Sb", 0.125, 0.125, 0.1509], ["Sb", 0.375, 0.375, 0.1509], ["Sb", 0.125, 0.625, 0.1509], ["Sb", 0.375, 0.875, 0.1509], ["Sb", 0.625, 0.125, 0.1509], ["Sb", 0.875, 0.375, 0.1509], ["Sb", 0.625, 0.625, 0.1509], ["Sb", 0.875, 0.875, 0.1509], ["In", 0.9925, 0.0092, 0.1024], ["In", 0.2447, 0.2551, 0.0981], ["In", 0.0086, 0.4902, 0.0962], ["In", 0.2483, 0.7481, 0.1007], ["In", 0.498, 0.0027, 0.1031], ["In", 0.7544, 0.2486, 0.0978], ["In", 0.4975, 0.4993, 0.0979], ["In", 0.7564, 0.742, 0.1013], ["Sb", 0.1368, 0.3753, 0.0387], ["Sb", 0.351, 0.0979, 0.0551], ["Sb", 0.1121, 0.8749, 0.0552], ["Sb", 0.3521, 0.6112, 0.0484], ["Sb", 0.6179, 0.3664, 0.0457], ["Sb", 0.8702, 0.1143, 0.0473], ["Sb", 0.6256, 0.8752, 0.0568], ["Sb", 0.8722, 0.6171, 0.0477], ["In", 0.0378, 0.2005, 0.9997], ["In", 0.2377, 0.9642, 0.9957], ["In", 0.9569, 0.79, 0.0063], ["In", 0.2422, 0.5334, 0.9733], ["In", 0.4838, 0.2094, 0.0088], ["In", 0.721, 0.9893, 0.9958], ["In", 0.4729, 0.7689, 0.0173], ["In", 0.7529, 0.485, 0.9945], ["O", 0.0502, 0.9932, 0.639], ["O", 0.8634, 0.5667, 0.6469], ["O", 0.0361, 0.0765, 0.7582], ["O", 0.018, 0.7318, 0.6113], ["O", 0.4139, 0.6869, 0.5926], ["Hf", 0.7162, 0.7546, 0.8358], ["Hf", 0.4497, 0.3657, 0.9217], ["O", 0.6192, 0.6179, 0.7188], ["O", 0.0686, 0.751, 0.8755], ["Hf", 0.3773, 0.339, 0.591], ["O", 0.3885, 0.299, 0.872], ["O", 0.0858, 0.1683, 0.5243], ["O", 0.8356, 0.2983, 0.7979], ["O", 0.7067, 0.2437, 0.5492], ["Hf", 0.7759, 0.1845, 0.6749], ["Hf", 0.0766, 0.0772, 0.6929], ["O", 0.0235, 0.2859, 0.7728], ["O", 0.7301, 0.4712, 0.7114], ["Mg", 0.3917, 0.5613, 0.8541], ["O", 0.2649, 0.6004, 0.7408], ["Hf", 0.3021, 0.9818, 0.8483], ["O", 0.8904, 0.6993, 0.7775], ["Hf", 0.1241, 0.9489, 0.7789], ["O", 0.0906, 0.5826, 0.5219], ["Hf", 0.9195, 0.7053, 0.6604], ["O", 0.2102, 0.2408, 0.8042], ["O", 0.3182, 0.2524, 0.7339], ["O", 0.98, 0.8367, 0.7011], ["Hf", 0.2516, 0.1897, 0.9321], ["Hf", 0.1041, 0.3755, 0.6343], ["O", 0.2815, 0.411, 0.7837], ["O", 0.8074, 0.2943, 0.7155], ["O", 0.8851, 0.1506, 0.5624], ["Mg", 0.6229, 0.9645, 0.888], ["O", 0.8128, 0.6277, 0.845], ["Hf", 0.5601, 0.4886, 0.6962], ["O", 0.6243, 0.0876, 0.8037], ["Hf", 0.322, 0.7344, 0.7653], ["O", 0.5714, 0.9148, 0.739], ["Mg", 0.0212, 0.5854, 0.7442], ["O", 0.4847, 0.8578, 0.5481], ["Hf", 0.5627, 0.7517, 0.7365], ["O", 0.4861, 0.7229, 0.955], ["O", 0.5743, 0.363, 0.7376], ["Hf", 0.7227, 0.1004, 0.5705], ["Hf", 0.0579, 0.6614, 0.927], ["Hf", 0.0929, 0.8883, 0.9021], ["O", 0.5167, 0.2668, 0.5862], ["Hf", 0.533, 0.796, 0.5975], ["O", 0.3017, 0.652, 0.8172], ["O", 0.1404, 0.9526, 0.7167], ["O", 0.7871, 0.0972, 0.9533], ["O", 0.2252, 0.9039, 0.9309], ["O", 0.7726, 0.9206, 0.7127], ["Hf", 0.6543, 0.3333, 0.5976], ["O", 0.6622, 0.1826, 0.6282], ["O", 0.7102, 0.4538, 0.5692], ["O", 0.3597, 0.8567, 0.9863], ["O", 0.1064, 0.4223, 0.8354], ["O", 0.5835, 0.4431, 0.6387], ["Hf", 0.2823, 0.7554, 0.613], ["O", 0.4134, 0.2404, 0.6463], ["O", 0.4152, 0.0749, 0.8302], ["Hf", 0.8695, 0.9602, 0.8315], ["Hf", 0.3001, 0.5318, 0.6809], ["O", 0.5966, 0.6439, 0.8488], ["O", 0.6145, 0.6529, 0.5955], ["O", 0.4074, 0.8647, 0.6314], ["O", 0.9387, 0.1078, 0.8446], ["O", 0.8578, 0.4739, 0.9466], ["O", 0.722, 0.4633, 0.878], ["O", 0.9746, 0.5781, 0.8831], ["Hf", 0.5705, 0.6437, 0.9153], ["O", 0.5935, 0.8533, 0.8486], ["Hf", 0.8508, 0.4266, 0.6734], ["O", 0.9919, 0.1847, 0.939], ["Hf", 0.5052, 0.1265, 0.6224], ["Hf", 0.6036, 0.4886, 0.8373], ["O", 0.0473, 0.3994, 0.576], ["O", 0.2291, 0.8961, 0.5815], ["O", 0.8498, 0.8837, 0.9796], ["O", 0.6433, 0.3234, 0.8244], ["O", 0.5793, 0.1092, 0.8907], ["O", 0.8618, 0.8129, 0.8579], ["O", 0.6905, 0.119, 0.7158], ["O", 0.7667, 0.9845, 0.536], ["Hf", 0.2775, 0.2319, 0.6735], ["O", 0.4217, 0.6875, 0.8857], ["O", 0.1319, 0.523, 0.6276], ["O", 0.9259, 0.387, 0.8578], ["O", 0.2048, 0.8592, 0.6526], ["O", 0.2344, 0.297, 0.6194], ["O", 0.2466, 0.0296, 0.79], ["Hf", 0.0589, 0.5957, 0.5829], ["Hf", 0.8131, 0.5826, 0.9092], ["O", 0.8338, 0.8208, 0.6324], ["O", 0.9752, 0.889, 0.7915], ["O", 0.6639, 0.6022, 0.5131], ["Hf", 0.8933, 0.1076, 0.91], ["O", 0.8923, 0.7024, 0.9355], ["O", 0.9055, 0.5703, 0.5606], ["O", 0.2643, 0.0911, 0.8894], ["O", 0.7945, 0.7464, 0.5416], ["O", 0.5898, 0.312, 0.9354], ["O", 0.4764, 0.7125, 0.7839], ["O", 0.1766, 0.3023, 0.904], ["O", 0.7043, 0.4947, 0.7893], ["Mg", 0.044, 0.435, 0.8946], ["O", 0.9022, 0.3481, 0.5165], ["O", 0.0624, 0.6133, 0.8028], ["O", 0.2182, 0.3936, 0.6891], ["O", 0.5112, 0.4992, 0.8914], ["Hf", 0.424, 0.3706, 0.7648], ["O", 0.0563, 0.8006, 0.9543], ["O", 0.6013, 0.1175, 0.9848], ["Hf", 0.3413, 0.7857, 0.9317], ["Hf", 0.6574, 0.1779, 0.9341], ["O", 0.4712, 0.4738, 0.8079], ["Hf", 0.5301, 0.1696, 0.8344], ["O", 0.2283, 0.6811, 0.9386], ["Hf", 0.7097, 0.9046, 0.656], ["Hf", 0.7476, 0.5962, 0.5651], ["O", 0.9912, 0.3866, 0.6747], ["O", 0.7815, 0.2174, 0.8933], ["O", 0.3923, 0.8831, 0.8847], ["Hf", 0.9358, 0.1647, 0.7886], ["O", 0.7078, 0.7295, 0.9021], ["O", 0.4761, 0.4608, 0.5605], ["O", 0.1003, 0.4606, 0.7579], ["O", 0.6704, 0.8687, 0.5956], ["Mg", 0.3261, 0.1542, 0.7841], ["O", 0.1784, 0.1158, 0.9764], ["O", 0.3488, 0.8548, 0.8084], ["Hf", 0.171, 0.321, 0.7502], ["O", 0.1929, 0.6881, 0.5717], ["O", 0.0245, 0.2165, 0.6132], ["O", 0.919, 0.1218, 0.6753], ["O", 0.3657, 0.457, 0.9529], ["O", 0.3879, 0.2383, 0.9543], ["Hf", 0.2895, 0.9889, 0.6253], ["O", 0.1308, 0.2181, 0.7049], ["O", 0.313, 0.3057, 0.5403], ["Hf", 0.7684, 0.603, 0.7495], ["O", 0.5751, 0.0699, 0.5681], ["O", 0.3844, 0.0651, 0.5878], ["O", 0.2702, 0.4861, 0.8579], ["O", 0.2103, 0.0974, 0.6553], ["O", 0.7638, 0.8868, 0.7955], ["O", 0.8302, 0.0596, 0.7802], ["O", 0.8145, 0.7124, 0.7077], ["Hf", 0.7159, 0.3583, 0.7596], ["Hf", 0.9469, 0.0806, 0.614], ["Hf", 0.8736, 0.8319, 0.7451], ["O", 0.7946, 0.0287, 0.6215], ["Hf", 0.2442, 0.3367, 0.8504], ["O", 0.4132, 0.4486, 0.7121], ["Mg", 0.0804, 0.8767, 0.6007], ["O", 0.3533, 0.4732, 0.6237], ["Hf", 0.202, 0.5385, 0.8028], ["Hf", 0.9783, 0.4135, 0.7986], ["O", 0.1478, 0.9306, 0.8456], ["Hf", 0.1323, 0.791, 0.6986], ["O", 0.6829, 0.718, 0.7768], ["Hf", 0.8167, 0.8728, 0.5713], ["O", 0.4585, 0.5926, 0.6692], ["O", 0.9576, 0.9614, 0.9037], ["Hf", 0.4587, 0.7857, 0.8407], ["O", 0.8962, 0.5004, 0.7558], ["O", 0.2493, 0.6762, 0.6639], ["Hf", 0.7838, 0.336, 0.8576], ["O", 0.5855, 0.0028, 0.6532], ["O", 0.6744, 0.9088, 0.9405], ["O", 0.9641, 0.948, 0.5679], ["O", 0.1028, 0.5189, 0.942], ["Hf", 0.994, 0.2648, 0.555], ["O", 0.5896, 0.8075, 0.6695], ["O", 0.4128, 0.7994, 0.718], ["O", 0.4535, 0.2391, 0.7904], ["O", 0.3978, 0.044, 0.6703], ["Hf", 0.4864, 0.5565, 0.6092], ["Hf", 0.6879, 0.0108, 0.7586], ["O", 0.7856, 0.3251, 0.6364], ["Hf", 0.4759, 0.9212, 0.6858], ["O", 0.6758, 0.5747, 0.9489], ["Hf", 0.8084, 0.8491, 0.9222], ["Hf", 0.9565, 0.6863, 0.8367], ["O", 0.179, 0.7994, 0.7577], ["O", 0.0439, 0.66, 0.6949], ["O", 0.7741, 0.9826, 0.8786]]}, "structure_after_r2scan": {"lattice_angstrom": [[13.113, 0.0, 0.0], [0.0, 13.113, 0.0], [0.0, 0.0, 32.58]], "sites_fractional": [["In", 0.0066, 0.0449, 0.5082], ["In", 0.2311, 0.2592, 0.5003], ["In", 0.9672, 0.5182, 0.5008], ["In", 0.2127, 0.7042, 0.5053], ["In", 0.4664, 0.0168, 0.5274], ["In", 0.7829, 0.2976, 0.491], ["In", 0.5471, 0.5272, 0.505], ["In", 0.7282, 0.7437, 0.4865], ["Sb", 0.1156, 0.3921, 0.4516], ["Sb", 0.3676, 0.1219, 0.4613], ["Sb", 0.1225, 0.88, 0.4635], ["Sb", 0.383, 0.6268, 0.4596], ["Sb", 0.622, 0.384, 0.4486], ["Sb", 0.8727, 0.1298, 0.4498], ["Sb", 0.604, 0.8975, 0.4577], ["Sb", 0.8724, 0.6358, 0.442], ["In", 0.0056, 0.2543, 0.4021], ["In", 0.2485, 0.9951, 0.4058], ["In", 0.0124, 0.7643, 0.402], ["In", 0.257, 0.5035, 0.4043], ["In", 0.4938, 0.2425, 0.4042], ["In", 0.7431, 0.9923, 0.4033], ["In", 0.5028, 0.7573, 0.4047], ["In", 0.7497, 0.5008, 0.3982], ["Sb", 0.125, 0.125, 0.3522], ["Sb", 0.375, 0.375, 0.3522], ["Sb", 0.125, 0.625, 0.3522], ["Sb", 0.375, 0.875, 0.3522], ["Sb", 0.625, 0.125, 0.3522], ["Sb", 0.875, 0.375, 0.3522], ["Sb", 0.625, 0.625, 0.3522], ["Sb", 0.875, 0.875, 0.3522], ["In", 0.0, 0.0, 0.3019], ["In", 0.25, 0.25, 0.3019], ["In", 0.0, 0.5, 0.3019], ["In", 0.25, 0.75, 0.3019], ["In", 0.5, 0.0, 0.3019], ["In", 0.75, 0.25, 0.3019], ["In", 0.5, 0.5, 0.3019], ["In", 0.75, 0.75, 0.3019], ["Sb", 0.125, 0.375, 0.2516], ["Sb", 0.375, 0.125, 0.2516], ["Sb", 0.125, 0.875, 0.2516], ["Sb", 0.375, 0.625, 0.2516], ["Sb", 0.625, 0.375, 0.2516], ["Sb", 0.875, 0.125, 0.2516], ["Sb", 0.625, 0.875, 0.2516], ["Sb", 0.875, 0.625, 0.2516], ["In", 0.0, 0.25, 0.2012], ["In", 0.25, 0.0, 0.2012], ["In", 0.0, 0.75, 0.2012], ["In", 0.25, 0.5, 0.2012], ["In", 0.5, 0.25, 0.2012], ["In", 0.75, 0.0, 0.2012], ["In", 0.5, 0.75, 0.2012], ["In", 0.75, 0.5, 0.2012], ["Sb", 0.125, 0.125, 0.1509], ["Sb", 0.375, 0.375, 0.1509], ["Sb", 0.125, 0.625, 0.1509], ["Sb", 0.375, 0.875, 0.1509], ["Sb", 0.625, 0.125, 0.1509], ["Sb", 0.875, 0.375, 0.1509], ["Sb", 0.625, 0.625, 0.1509], ["Sb", 0.875, 0.875, 0.1509], ["In", 0.9938, 0.0081, 0.1005], ["In", 0.2422, 0.2574, 0.0977], ["In", 0.0071, 0.4924, 0.0956], ["In", 0.2422, 0.755, 0.0998], ["In", 0.4986, 0.0017, 0.1024], ["In", 0.7548, 0.2496, 0.0972], ["In", 0.4974, 0.5004, 0.0975], ["In", 0.7546, 0.7447, 0.1005], ["Sb", 0.1404, 0.3831, 0.0383], ["Sb", 0.3534, 0.1029, 0.054], ["Sb", 0.1143, 0.8816, 0.0493], ["Sb", 0.3558, 0.6228, 0.0485], ["Sb", 0.6201, 0.3709, 0.0445], ["Sb", 0.8759, 0.1216, 0.045], ["Sb", 0.6307, 0.8824, 0.054], ["Sb", 0.8745, 0.6244, 0.0463], ["In", 0.0472, 0.2104, 0.9961], ["In", 0.2447, 0.981, 0.9908], ["In", 0.9538, 0.796, 0.9999], ["In", 0.2489, 0.5536, 0.9744], ["In", 0.4879, 0.2169, 0.0081], ["In", 0.7242, 0.0047, 0.9932], ["In", 0.4746, 0.78, 0.0149], ["In", 0.754, 0.4934, 0.9934], ["O", 0.0367, 0.0062, 0.6395], ["O", 0.8338, 0.6245, 0.6338], ["O", 0.0362, 0.0937, 0.7559], ["O", 0.024, 0.7427, 0.6084], ["O", 0.4202, 0.7072, 0.5945], ["Hf", 0.7277, 0.762, 0.8315], ["Hf", 0.4519, 0.3835, 0.9234], ["O", 0.6381, 0.6301, 0.7148], ["O", 0.0778, 0.767, 0.873], ["Hf", 0.371, 0.3552, 0.5975], ["O", 0.37, 0.3184, 0.8795], ["O", 0.0912, 0.1865, 0.5263], ["O", 0.8377, 0.3243, 0.7984], ["O", 0.7078, 0.2763, 0.5477], ["Hf", 0.7765, 0.1945, 0.6719], ["Hf", 0.075, 0.0902, 0.6915], ["O", 0.0213, 0.2986, 0.77], ["O", 0.7501, 0.4734, 0.708], ["Mg", 0.3913, 0.578, 0.8521], ["O", 0.2552, 0.6205, 0.7383], ["Hf", 0.3151, 0.9961, 0.8446], ["O", 0.8667, 0.7251, 0.7864], ["Hf", 0.1292, 0.9686, 0.7771], ["O", 0.1014, 0.5945, 0.5202], ["Hf", 0.9244, 0.7394, 0.6573], ["O", 0.2096, 0.2607, 0.8033], ["O", 0.3208, 0.2679, 0.7326], ["O", 0.9848, 0.8551, 0.7014], ["Hf", 0.2625, 0.2116, 0.9264], ["Hf", 0.1034, 0.3904, 0.6394], ["O", 0.2775, 0.4308, 0.7818], ["O", 0.7892, 0.2614, 0.7256], ["O", 0.8889, 0.1812, 0.5612], ["Mg", 0.6228, 0.9751, 0.8855], ["O", 0.8199, 0.6364, 0.848], ["Hf", 0.5588, 0.5071, 0.697], ["O", 0.6329, 0.1214, 0.7875], ["Hf", 0.3256, 0.7518, 0.763], ["O", 0.565, 0.9294, 0.7374], ["Mg", 0.0221, 0.5932, 0.7387], ["O", 0.4913, 0.877, 0.5513], ["Hf", 0.5651, 0.7625, 0.7295], ["O", 0.49, 0.7338, 0.9528], ["O", 0.5714, 0.3811, 0.7378], ["Hf", 0.7261, 0.1298, 0.5673], ["Hf", 0.0704, 0.679, 0.9252], ["Hf", 0.1009, 0.9063, 0.8977], ["O", 0.5084, 0.2867, 0.5832], ["Hf", 0.5405, 0.8174, 0.6014], ["O", 0.3059, 0.6683, 0.8141], ["O", 0.1468, 0.9711, 0.7145], ["O", 0.7886, 0.1106, 0.9499], ["O", 0.2347, 0.9208, 0.9265], ["O", 0.7614, 0.8955, 0.7139], ["Hf", 0.645, 0.3555, 0.596], ["O", 0.6553, 0.2009, 0.6234], ["O", 0.7428, 0.4779, 0.5881], ["O", 0.3666, 0.871, 0.9832], ["O", 0.104, 0.4439, 0.8355], ["O", 0.5868, 0.4566, 0.6418], ["Hf", 0.2849, 0.7714, 0.6118], ["O", 0.4199, 0.2501, 0.6467], ["O", 0.4304, 0.0855, 0.8233], ["Hf", 0.8767, 0.9764, 0.8301], ["Hf", 0.2824, 0.5486, 0.6795], ["O", 0.6007, 0.6572, 0.8458], ["O", 0.6209, 0.6791, 0.5967], ["O", 0.3993, 0.8856, 0.6319], ["O", 0.922, 0.1328, 0.837], ["O", 0.8579, 0.4793, 0.9451], ["O", 0.7197, 0.4806, 0.8769], ["O", 0.9857, 0.5942, 0.8836], ["Hf", 0.575, 0.655, 0.9133], ["O", 0.6044, 0.8646, 0.8451], ["Hf", 0.8233, 0.4717, 0.6523], ["O", 0.9902, 0.199, 0.9373], ["Hf", 0.5065, 0.1452, 0.615], ["Hf", 0.6025, 0.5019, 0.8354], ["O", 0.0591, 0.4242, 0.5784], ["O", 0.2278, 0.9085, 0.5775], ["O", 0.8528, 0.9, 0.9753], ["O", 0.645, 0.3368, 0.8226], ["O", 0.5877, 0.1237, 0.8832], ["O", 0.8681, 0.8276, 0.8586], ["O", 0.7064, 0.0746, 0.6979], ["O", 0.7707, 0.0093, 0.5356], ["Hf", 0.2899, 0.2125, 0.6752], ["O", 0.4288, 0.704, 0.8824], ["O", 0.1535, 0.535, 0.6297], ["O", 0.9272, 0.4033, 0.8603], ["O", 0.1933, 0.8743, 0.6477], ["O", 0.241, 0.3106, 0.6293], ["O", 0.2528, 0.0487, 0.7878], ["Hf", 0.074, 0.6016, 0.5819], ["Hf", 0.8176, 0.595, 0.91], ["O", 0.8412, 0.8603, 0.6348], ["O", 0.982, 0.9019, 0.7918], ["O", 0.6842, 0.6083, 0.5185], ["Hf", 0.8938, 0.1252, 0.9061], ["O", 0.8972, 0.7135, 0.9375], ["O", 0.9209, 0.5861, 0.5593], ["O", 0.2802, 0.1094, 0.885], ["O", 0.8044, 0.7695, 0.545], ["O", 0.5929, 0.3239, 0.9332], ["O", 0.48, 0.7245, 0.7783], ["O", 0.1693, 0.3192, 0.9025], ["O", 0.6989, 0.5097, 0.7866], ["Mg", 0.047, 0.4475, 0.8969], ["O", 0.9084, 0.3708, 0.5168], ["O", 0.0641, 0.6434, 0.7974], ["O", 0.1939, 0.4274, 0.6932], ["O", 0.5113, 0.5129, 0.8897], ["Hf", 0.4191, 0.3918, 0.7631], ["O", 0.0614, 0.8208, 0.9502], ["O", 0.601, 0.1262, 0.9805], ["Hf", 0.3505, 0.8025, 0.9277], ["Hf", 0.6581, 0.1899, 0.9301], ["O", 0.4688, 0.492, 0.8063], ["Hf", 0.5434, 0.1835, 0.827], ["O", 0.2367, 0.6981, 0.9353], ["Hf", 0.7073, 0.9423, 0.6581], ["Hf", 0.7696, 0.6212, 0.5724], ["O", 0.9639, 0.4385, 0.6626], ["O", 0.7817, 0.2347, 0.8921], ["O", 0.4069, 0.8989, 0.881], ["Hf", 0.9198, 0.1828, 0.7792], ["O", 0.711, 0.7395, 0.9007], ["O", 0.522, 0.4764, 0.5645], ["O", 0.0953, 0.474, 0.7593], ["O", 0.6754, 0.8976, 0.5977], ["Mg", 0.3277, 0.1756, 0.7857], ["O", 0.1873, 0.1335, 0.9704], ["O", 0.3599, 0.8701, 0.805], ["Hf", 0.1685, 0.336, 0.7488], ["O", 0.2053, 0.693, 0.5706], ["O", 0.0293, 0.2433, 0.6135], ["O", 0.9232, 0.1478, 0.6734], ["O", 0.3745, 0.4777, 0.9553], ["O", 0.3921, 0.2559, 0.9566], ["Hf", 0.2863, 0.0001, 0.6207], ["O", 0.138, 0.2322, 0.7014], ["O", 0.3038, 0.3358, 0.546], ["Hf", 0.7724, 0.616, 0.7505], ["O", 0.5787, 0.0963, 0.5605], ["O", 0.3839, 0.0783, 0.5852], ["O", 0.2673, 0.5084, 0.8563], ["O", 0.1983, 0.1052, 0.6481], ["O", 0.766, 0.902, 0.7961], ["O", 0.8382, 0.0574, 0.7703], ["O", 0.8484, 0.7069, 0.7107], ["Hf", 0.7153, 0.3695, 0.7584], ["Hf", 0.9505, 0.106, 0.6122], ["Hf", 0.879, 0.8416, 0.7463], ["O", 0.7968, 0.0621, 0.6196], ["Hf", 0.2379, 0.3597, 0.8493], ["O", 0.4072, 0.4743, 0.7102], ["Mg", 0.0795, 0.8931, 0.6006], ["O", 0.3641, 0.4957, 0.6239], ["Hf", 0.1988, 0.5602, 0.8008], ["Hf", 0.9768, 0.4253, 0.7996], ["O", 0.1625, 0.9432, 0.8422], ["Hf", 0.1381, 0.806, 0.6976], ["O", 0.6796, 0.7359, 0.7727], ["Hf", 0.8181, 0.9004, 0.5726], ["O", 0.4796, 0.6219, 0.67], ["O", 0.9736, 0.9901, 0.8926], ["Hf", 0.4706, 0.7973, 0.8362], ["O", 0.899, 0.5252, 0.7641], ["O", 0.253, 0.6988, 0.6636], ["Hf", 0.7861, 0.3551, 0.858], ["O", 0.5631, 0.0215, 0.6478], ["O", 0.6712, 0.9215, 0.9384], ["O", 0.9681, 0.9733, 0.5667], ["O", 0.1085, 0.5369, 0.9444], ["Hf", 0.0028, 0.291, 0.5548], ["O", 0.5867, 0.8348, 0.6673], ["O", 0.4104, 0.8141, 0.7143], ["O", 0.4446, 0.2704, 0.7974], ["O", 0.3712, 0.0625, 0.6769], ["Hf", 0.4973, 0.5808, 0.6107], ["Hf", 0.6927, 0.0083, 0.7554], ["O", 0.7744, 0.3315, 0.6396], ["Hf", 0.4644, 0.9438, 0.6867], ["O", 0.6786, 0.588, 0.9489], ["Hf", 0.8028, 0.8607, 0.9196], ["Hf", 0.963, 0.7006, 0.8372], ["O", 0.1859, 0.8222, 0.7565], ["O", 0.0491, 0.6783, 0.6911], ["O", 0.7791, 0.9944, 0.878]]}, "definitions": "The barrier for holes is the channel's valence edge less the insulator's, and that for electrons is the insulator's conduction edge less the channel's. By our own rule, the glass's valence edge passes over one filled level for every 20 anions, which in oxides usually puts it 0.2 to 0.7 eV under the highest, and with nitrogen can put it further. Its conduction edge passes over up to as many empty levels that are spread over fewer than ten atoms.", "notes_on_the_results": {"caveats": ["The channel has next to no gap in this calculation, and any that the real one has would lower the barrier for electrons."]}, "run_times": ["r²SCAN and HSE06 on the channel's crystal in our DFT code (8 atoms): 59 s on 16 vCPUs (AMD EPYC).", "melt, quench and vibrations of the glass with PET-MAD, 6 runs (104 atoms): 1,799 to 2,653 s each on 4 vCPUs (AMD EPYC).", "r²SCAN relaxation of the glass in our DFT code, 6 runs (104 atoms): 200 to 712 s each on 16 vCPUs (AMD EPYC).", "levels of the glass in our DFT code, once with HSE06 and twice with dielectric-dependent PBE0, 6 runs (104 atoms): 451 to 629 s each on 16 vCPUs (AMD EPYC).", "melt and quench of the insulator on the channel with PET-MAD, 10 runs (277 atoms): 995 to 1,517 s each on 16 vCPUs (AMD EPYC).", "r²SCAN relaxation of the stack in our DFT code, 10 runs (277 atoms): 444 to 1,409 s each on 16 vCPUs (AMD EPYC, Intel Xeon)."]}